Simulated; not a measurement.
{"film": "amorphous In–W oxide (In:W = 14:1)", "defect": "a proton", "series": "Protons in whole cells of amorphous oxides, from film to film", "method": "Plane-wave PAW DFT in our DFT code, at the one k-point (¼, ¼, ¼) and at the film's own fixed lattice. r²SCAN found the structures, with the middle of a smooth cutoff at 330 eV in the searches and then at 540 eV. HSE06, DD-PBE0 and HISS are single points at those structures, at 510 eV. DD-PBE0 has 1/ε∞ = 0.24 of exact exchange, by the film's calculated ε∞, and HISS is a double range-separated hybrid. An even number of electrons was relaxed without spin, and then tested for a lower magnetic state in r²SCAN, but in the hybrids' single points only where W has about a fifth or more of r²SCAN's highest filled level. \"HSE06, relaxed\" has each structure converged again in HSE06. The search alone was at the k-point (½, ½, ½). A site is named by the metals about its O in the perfect film. The proton was relaxed from three starts on every O, and from more on the lower ones, with no anneal of the film. The hydride was relaxed in holes throughout the cell, and again about the lowest. No search was made for single electrons on one or two W ions, which r²SCAN may not hold. A minimum or a hop wasn't kept if its atoms that move over 0.5 Å are 20 or more, and form a chain across the cell, and so join their own images. A glass can relax for good when it's disturbed. So at low or limiting minima the defect was undone and the film relaxed, and any gain of over 0.05 eV was added back there, and at each minimum that is nearer to that film than to the first. That test can miss a gain, so a low site may still owe some of its depth to one. It can also find a gain that a form hadn't taken, which puts that form too high. At −1, H was also searched throughout the cell as a hydroxyl beside two electrons that metals trap, mostly by drawing two metals together as the O between them made way, or by making room for a lone pair on any Sn, Sb or Ge. That search was at (¼, ¼, ¼), and passed over any form whose undoing left the glass itself lower. Each such form has its own correction for images. It had no hops, so how fast it arises is unknown. Hops between those minima were then tried in rounds, the likeliest to carry the flow first, by nudged elastic bands or from guessed saddles, and each saddle was converged and relaxed down both sides. It gets the lesser of their gains, and lies no lower than either. A converged elastic band also joins its own ends, at its top, and a low one that failed to was run longer, with twice the images. A band can step over a narrow saddle or a gain, or pass through a minimum or a hop that spans the cell, and so may join its ends too low. The search paired only minima whose O lie within 3.5 Å in the perfect film, and tried at most two hops between two O. But the film can shift two O together, so a last stage also allowed pairs whose O lie further apart, and any hop that was guessed to be low. It tried those that were likely to lower the way across, in up to six rounds. The long-range barrier is the top of the lowest way that was found from a site to its own periodic image, over the cell's lowest site, without the zero-point energy. The diffusivity D is that of one defect in equilibrium on the whole periodic network, as the mean of three axes. The search aims at the lowest way in any direction, so D is often that of one channel, which repeats from cell to cell. Rates are from harmonic transition-state theory with quantum modes and no thermal expansion, times Skodje and Truhlar's tunnelling factor for a parabolic barrier. A prefactor is one saddle's rate divided by exp(−barrier/kT), so it includes the zero-point energy, which the barrier leaves out. Every method's rate has r²SCAN's prefactor, in which any other mode within 15 cm⁻¹ of zero counts as 15. The modes are the whole cell's, at the search's settings. A site's share of the time includes its vibrations' free energy, and a rate from the lowest site counts only for that site's share. Only the sites and saddles that matter most were converged at 540 eV, and have their own hybrids and modes. The rest keep the search's energies, moved as those moved on average, though a hybrid can reorder them by a few tenths of an eV. A step's free energy is never taken as lower than that of either end. Where unconverged minima more than halved D in that way, the weightiest were converged too. A missed hop would make D too low, and a missed deeper site too high. A real film also has rarer and deeper sites than one cell, and other defects that trap, so fewer defects should move more slowly there. A formation energy has the Fermi level at the same method's conduction edge, with the atoms at rest, counts O from ½O₂ and H from ½H₂, and has Kumagai and Oba's correction for a charge's images, as the mean over the cell's converged structures at that charge. The level is the Fermi level at which the lowest forms that were found at the two charges tie, wherever they lie in the cell. It's counted from that edge, so one in the gap is negative. D at the edge is for the Fermi level at the conduction edge, if the proton freely becomes the cell's lowest hydride or, where that was searched, its lowest hydroxyl beside two trapped electrons, which are assumed not to move. It counts H's own three modes in each. A hydride can in fact hop, which may raise it by several decades where the (+1/−1) level is in the gap, while a lower form at −1 would lower it. A metal counts as bonded to O and to H within 2.65 and 2.45 Å for In and 2.55 and 2.25 Å for W. A bond to O is broken or made if it passes that by 0.15 Å on both sides.", "film's_making": "The film is modelled by 6 cubic and periodic cells of 156 atoms, with no surface and no hydrogen of their own. They're fully oxidised (In at +3, W at +6), so no cation dopes them, and they have no carriers. A learned potential cooled each from a melt, at 30 K/ps from 1,900 to 700 K, at no pressure. Its cations began mixed at random, and cells so small can't show whether they would separate. 1 more of this film's cells was dropped for beginning to crystallise. r²SCAN relaxed the cells to zero pressure, though a cube keeps a shear stress, mostly of 1 to 2 GPa, and aged them: it put a vacancy (neutral, and +2) or a proton at each O, or a hydride beside each metal atom, relaxed, undid that and relaxed again, and kept forms that were over 0.04 eV lower with no O–O or metal–metal bond. A wider search can still find lower ones. A sputtered or ALD film isn't made so, and its structure may differ.", "known_errors": "The following tests are of the same methods in amorphous In–Ga–Zn oxides, and not in this film. In six cells of different compositions, r²SCAN's search went on with more starts at every O and about 70% more hops, but within its limits on which minima it pairs. That moved the barrier by at most 0.04 eV (3%), and D at 300 °C by at most 0.4 of a decade. An anneal by a learned potential, of 32 ps at up to 900 K, then led to a deeper site in two, by 0.12 and 0.18 eV (9 and 15% of the barrier, and about a decade in D), or in all six, by up to 0.5, if changes that span the cell count. In 14 cells the lowest site and the two weightiest saddles were converged again in a cell eight times as large, in r²SCAN at the lower cutoff and with no new search. The heights of 27 saddles moved by 0.12 eV (root mean square; 9% of the mean barrier), and by up to 0.3, while 1 didn't converge. None of those cells was of lowered density. Some of a site's depth in a hybrid may be a gain of the film's that r²SCAN lacks. The remaining tests were of single hops in such films. At the full cutoff and with opposite finite differences, 12 hops' r²SCAN prefactors moved by 0.08 of a decade (root mean square; 20%), but the harmonic approximation itself wasn't tested. At the same structures, 31 r²SCAN barriers differed in VASP by 0.05 eV (root mean square; 6%). Against the RPA at the same structures, 36 barriers of defects with H were on average 12% lower in r²SCAN, and 7 to 8% in HSE06 and DD-PBE0, while HISS's scattered by 12%. For 24 of bare vacancies, the root mean square difference was 5% in HSE06 and DD-PBE0, 10% in r²SCAN and 14% in HISS.", "lab_check": "Nothing that this method gives for defects in this film has been checked against measurements. Against six measured amorphous oxides with Sn or Mg, HSE06's gaps were on average 31% too narrow, and HISS's and DD-PBE0's 12 and 15% off (root mean squares). What follows is of the same method in oxides of In, Ga and Zn alone. For H⁺ in crystalline In₂O₃, HSE06's diffusivity at 450 °C was 6 times the measured one, within our bar of 30 times, but its activation energy was 44% (0.21 eV) too high, which misses our bar of 25%. In amorphous InGaZnO₄, HSE06's diffusivity (a geometric mean of eight cells) was off from four measured ones by a factor of 12 (from the logarithms' root mean square), within the bar of 30, being about 12 times too low at 100 °C and 19 times too high at 400. Its activation energy was 54% (0.44 eV) over the slope through those four, which misses the bar of 25%, and the other methods' were 46 to 68% over. The search was widened after the first comparison, in which HSE06 had a factor of 14 and 61%. The four are from one study, by way of a later paper's figure, of films rich in H whose ratio we took to be 1:1:1, and don't lie on one line: deuterium's slope up to 200 °C is 0.89 eV, and H's from 300 °C is 1.29. In crystalline ZnO, where we set no bar as measured slopes disagree, HSE06's diffusivity at 300 °C was about 85 times two measured ones, which traps may lower. Models of films' anneals and transistors' drift that were built on like calculations have missed their tests against measurements.", "cell": {"name": "cell 2", "atoms": "In56 W4 O96", "side_Å": 12.72, "film's_density_g/cm³": 7.04, "defects_per_cm³": "5e+20"}, "search": "432 relaxations and 406 tried hops (9 of them in the last stage) gave 299 minima and 319 saddles that were kept. Of those, 7 sites and 19 tops were converged at 540 eV and kept, which in r²SCAN at 300 °C have 91% of the defect's time and 84% of the resistance. The main ones are given.", "lowest_sites": [{"site": "O 129 (In4)", "hydrogen": [{"nearest_O_Å": 0.988, "next_O_Å": 1.75, "between_those_O_Å": 2.71, "nearest_O's_metals": "In at 2.16 Å (6 O), In at 2.26 Å (6 O), In at 2.28 Å (6 O)", "Bader_charge_e": 0.6}], "film's_change": {"furthest_move": "In by 0.92 Å", "move_over_0.5_Å": "3 In and 2 O", "bonds_broken": "5 In–O", "bonds_made": "5 In–O"}, "over_the_lowest_eV": {"r²SCAN": 0.0, "HSE06": 0.02, "DD-PBE0": 0.01, "HISS": 0.11, "HSE06, relaxed": 0.02}, "share_of_the_defect's_time_in_r²SCAN": {"100 °C": "26%", "400 °C": "15%"}}, {"site": "O 106 (In3)", "hydrogen": [{"nearest_O_Å": 0.97, "next_O_Å": 2.39, "between_those_O_Å": 2.87, "nearest_O's_metals": "In at 2.16 Å (6 O), In at 2.31 Å (5 O), In at 2.36 Å (6 O)", "Bader_charge_e": 0.58}], "film's_change": {"furthest_move": "O by 0.26 Å"}, "over_the_lowest_eV": {"r²SCAN": 0.01, "HSE06": 0.03, "DD-PBE0": 0.03, "HISS": 0.07, "HSE06, relaxed": 0.04}, "share_of_the_defect's_time_in_r²SCAN": {"100 °C": "24%", "400 °C": "17%"}}, {"site": "O 129 (In4)", "hydrogen": [{"nearest_O_Å": 0.989, "next_O_Å": 1.74, "between_those_O_Å": 2.71, "nearest_O's_metals": "In at 2.17 Å (6 O), In at 2.25 Å (6 O), In at 2.28 Å (6 O)", "Bader_charge_e": 0.6}], "film's_change": {"furthest_move": "O by 0.93 Å", "move_over_0.5_Å": "3 O and 3 In", "bonds_broken": "7 In–O", "bonds_made": "7 In–O"}, "over_the_lowest_eV": {"r²SCAN": 0.02, "HSE06": 0.0, "DD-PBE0": 0.0, "HISS": 0.03, "HSE06, relaxed": 0.0}, "share_of_the_defect's_time_in_r²SCAN": {"100 °C": "14%", "400 °C": "11%"}}, {"site": "O 129 (In4)", "hydrogen": [{"nearest_O_Å": 0.993, "next_O_Å": 1.71, "between_those_O_Å": 2.68, "nearest_O's_metals": "In at 2.18 Å (6 O), In at 2.23 Å (6 O), In at 2.26 Å (6 O)", "Bader_charge_e": 0.6}], "film's_change": {"furthest_move": "In by 0.80 Å", "move_over_0.5_Å": "2 In", "bonds_broken": "2 In–O", "bonds_made": "3 In–O"}, "over_the_lowest_eV": {"r²SCAN": 0.07, "HSE06": 0.16, "DD-PBE0": 0.15, "HISS": 0.31, "HSE06, relaxed": 0.02}, "share_of_the_defect's_time_in_r²SCAN": {"100 °C": "24%", "400 °C": "29%"}, "notes": ["Converging it again in HSE06 moved an atom by 0.6 Å, to the same structure as another site, so the two count once in relaxed HSE06."]}, {"site": "O 95 (In4)", "hydrogen": [{"nearest_O_Å": 0.997, "next_O_Å": 1.62, "between_those_O_Å": 2.61, "nearest_O's_metals": "In at 2.23 Å (7 O), In at 2.23 Å (6 O), In at 2.37 Å (6 O)", "Bader_charge_e": 0.61}], "film's_change": {"furthest_move": "In by 0.96 Å", "move_over_0.5_Å": "1 In and 3 O", "bonds_broken": "5 In–O", "bonds_made": "3 In–O"}, "over_the_lowest_eV": {"r²SCAN": 0.1, "HSE06": 0.02, "DD-PBE0": 0.03, "HISS": 0.0, "HSE06, relaxed": 0.02}, "share_of_the_defect's_time_in_r²SCAN": {"100 °C": "1%", "400 °C": "2%"}}], "lowest_way_across_in_r²SCAN": {"steps": 14, "sites": "O 124 (In2W), O 141 (In3), O 106 (In3), O 131 (In4), O 139 (In3), O 88 (In4), O 147 (In4), O 95 (In4), O 109 (In3), O 124 (In2W)"}, "limiting_steps": [{"step": "the proton turns on its O", "top": "a saddle", "sites": ["In4"], "H_moves_Å": 2.03, "film's_change": {"furthest_move": "O by 0.93 Å", "move_over_0.5_Å": "1 O", "bonds_broken": "1 In–O", "bonds_made": "2 In–O"}, "hydrogen": [{"nearest_O_Å": 0.968, "next_O_Å": 2.17, "between_those_O_Å": 2.73, "nearest_O's_metals": "In at 2.16 Å (6 O), In at 2.21 Å (5 O), In at 2.41 Å (6 O)", "Bader_charge_e": 0.54}], "atoms_within_3.5_Å_of_the_moving_H_xyz": "H 0.00 0.00 0.00; O -0.13 -0.13 0.95; O -1.71 0.84 -1.04; In -0.85 -1.12 -1.79; O 1.23 1.61 -1.04; In 1.38 1.41 1.16; O 1.13 -1.52 -1.41; In 0.28 -2.29 1.22; In -1.91 1.49 1.01; O -1.42 -2.49 -0.02; O -0.27 2.54 1.79; O 2.55 -0.40 1.83; In -0.36 2.28 -2.26; O 0.14 0.38 -3.33; In 2.15 -0.05 -2.64", "imaginary_wavenumber_cm⁻¹": 114, "over_the_lowest_site_eV": {"r²SCAN": 0.99, "HSE06": 1.01, "DD-PBE0": 1.01, "HISS": 1.08, "HSE06, relaxed": 1.01}, "prefactor_from_r²SCAN's_lowest_site_THz": {"100 °C": 31.0, "200 °C": 33.0, "300 °C": 34.0, "400 °C": 35.0}, "share_of_the_network's_resistance_in_r²SCAN": {"100 °C": "34%", "400 °C": "19%"}}, {"step": "the proton moves to another O", "top": "a saddle", "sites": ["In3", "In2W"], "H_moves_Å": 1.33, "film's_change": {"furthest_move": "O by 1.00 Å", "move_over_0.5_Å": "1 O", "bonds_broken": "1 In–O", "bonds_made": "2 In–O"}, "hydrogen": [{"nearest_O_Å": 1.076, "next_O_Å": 1.42, "between_those_O_Å": 2.49, "nearest_O's_metals": "W at 1.98 Å (6 O), In at 2.24 Å (6 O)", "Bader_charge_e": 0.62}], "atoms_within_3.5_Å_of_the_moving_H_xyz": "H 0.00 0.00 0.00; O 0.13 0.04 -1.07; O 0.08 -0.18 1.41; O 2.23 1.14 0.29; In 0.61 1.89 1.59; O 0.54 -2.55 -0.03; W 1.40 1.45 -1.66; In 2.34 -1.22 -0.09; In -0.72 -1.96 -1.63; O 0.28 2.65 -0.71; In -1.05 -2.04 1.52; O -2.53 1.15 -1.17; O -2.53 -1.68 0.11; O -1.48 2.34 1.51; O 2.54 0.03 -2.01", "imaginary_wavenumber_cm⁻¹": 181, "over_the_lowest_site_eV": {"r²SCAN": 1.02, "HSE06": 1.06, "DD-PBE0": 1.06, "HISS": 1.19, "HSE06, relaxed": 1.06}, "prefactor_from_r²SCAN's_lowest_site_THz": {"100 °C": 100.0, "200 °C": 63.0, "300 °C": 46.0, "400 °C": 37.0}, "share_of_the_network's_resistance_in_r²SCAN": {"100 °C": "31%", "400 °C": "18%"}, "sets_the_barrier_in": ["r²SCAN", "HSE06", "DD-PBE0", "HSE06, relaxed"]}, {"step": "the proton moves to another O, with its O–H bond whole at the top", "top": "a saddle", "sites": ["In4", "In3"], "H_moves_Å": 2.27, "film's_change": {"furthest_move": "O by 0.49 Å", "bonds_broken": "2 In–O", "bonds_made": "3 In–O"}, "hydrogen": [{"nearest_O_Å": 0.971, "next_O_Å": 2.06, "between_those_O_Å": 2.82, "nearest_O's_metals": "In at 2.14 Å (6 O), In at 2.16 Å (6 O), In at 2.44 Å (7 O)", "Bader_charge_e": 0.57}], "atoms_within_3.5_Å_of_the_moving_H_xyz": "H 0.00 0.00 0.00; O 0.96 -0.13 0.03; O -1.60 -1.25 0.33; In -0.87 0.23 2.15; In 1.20 -0.59 -2.05; O -0.75 2.13 1.06; O 0.49 1.43 -2.36; In -2.28 -0.68 -1.57; In 2.61 0.99 0.86; O 0.81 -2.62 -1.04; In 1.54 -2.31 0.96; O 0.25 -1.55 2.49; O 1.56 0.71 2.69; O -2.40 1.62 -1.42; O -0.65 -0.94 -3.04; O -2.82 0.92 1.55", "imaginary_wavenumber_cm⁻¹": 426, "over_the_lowest_site_eV": {"r²SCAN": 1.05, "HSE06": 1.11, "DD-PBE0": 1.11, "HISS": 1.19, "HSE06, relaxed": 1.09}, "prefactor_from_r²SCAN's_lowest_site_THz": {"100 °C": 830.0, "200 °C": 780.0, "300 °C": 760.0, "400 °C": 760.0}, "share_of_the_network's_resistance_in_r²SCAN": {"100 °C": "9%", "400 °C": "3%"}}, {"step": "the proton moves to another O", "top": "a saddle", "sites": ["In4", "In3"], "H_moves_Å": 0.92, "film's_change": {"furthest_move": "O by 0.59 Å", "move_over_0.5_Å": "1 O", "bonds_broken": "1 In–O", "bonds_made": "1 In–O"}, "hydrogen": [{"nearest_O_Å": 1.202, "next_O_Å": 1.23, "between_those_O_Å": 2.38, "nearest_O's_metals": "In at 2.06 Å (5 O), In at 2.13 Å (6 O), In at 2.52 Å (6 O)", "Bader_charge_e": 0.61}], "atoms_within_3.5_Å_of_the_moving_H_xyz": "H 0.00 0.00 0.00; O -1.03 -0.34 -0.52; O 0.75 0.29 0.94; In -0.94 -0.38 2.00; In -0.39 -2.25 -0.94; In -1.91 1.54 -1.03; O -0.27 -2.42 1.27; O -2.15 1.39 1.30; In 1.37 2.51 0.70; O -0.06 2.87 -0.77; O 0.80 0.67 -2.81; In 2.49 -0.68 1.76; O 3.00 -1.22 -0.24", "imaginary_wavenumber_cm⁻¹": 870, "over_the_lowest_site_eV": {"r²SCAN": 1.15, "HSE06": 1.1, "DD-PBE0": 1.11, "HISS": 1.15, "HSE06, relaxed": 1.12}, "prefactor_from_r²SCAN's_lowest_site_THz": {"100 °C": 47.0, "200 °C": 26.0, "300 °C": 18.0, "400 °C": 14.0}, "share_of_the_network's_resistance_in_r²SCAN": {"100 °C": "0%", "400 °C": "1%"}, "sets_the_barrier_in": ["HISS"]}], "long-range_barrier_eV": {"r²SCAN": 1.02, "HSE06": 1.05, "DD-PBE0": 1.06, "HISS": 1.15, "HSE06, relaxed": 1.06}, "its_range_across_methods": {"eV": 0.13, "percent_of_their_mean": 12}, "that_barrier_plus_the_lowest_site's_formation_energy_eV": {"r²SCAN": -0.21, "HSE06": -0.07, "DD-PBE0": 0.21, "HISS": 0.34, "HSE06, relaxed": 0.0}, "level_(+1/−1)_between_the_lowest_forms,_with_H⁻_alone_at_−1,_from_the_conduction_edge_eV": {"r²SCAN": 0.99, "HSE06": 0.88, "DD-PBE0": 0.6, "HISS": 0.49, "HSE06, relaxed": 0.83}, "that_level_with_the_lower_of_H⁻_and_a_hydroxyl_beside_two_trapped_electrons_eV": {"r²SCAN": 0.75, "HSE06": 0.63, "DD-PBE0": 0.36, "HISS": 0.36, "HSE06, relaxed": 0.58}, "methods_agree_on_that_one's_sign": true, "note_on_it": "In r²SCAN it rests on a shallow trap, whose electrons the band may take in a larger cell.", "diffusivity": {"100 °C": {"log10_of_D_in_cm²/s": {"r²SCAN": -14.6, "HSE06": -14.7, "DD-PBE0": -14.8, "HISS": -15.8, "HSE06, relaxed": -14.4}, "range_in_decades": 1.4, "log10_of_D_at_the_edge": "the same", "proton's_over_deuteron's_in_r²SCAN": 1.6}, "200 °C": {"log10_of_D_in_cm²/s": {"r²SCAN": -11.9, "HSE06": -11.9, "DD-PBE0": -11.9, "HISS": -12.7, "HSE06, relaxed": -11.6}, "range_in_decades": 1.0, "log10_of_D_at_the_edge": "the same", "proton's_over_deuteron's_in_r²SCAN": 1.5}, "300 °C": {"log10_of_D_in_cm²/s": {"r²SCAN": -10.1, "HSE06": -10.0, "DD-PBE0": -10.0, "HISS": -10.6, "HSE06, relaxed": -9.8}, "range_in_decades": 0.8, "log10_of_D_at_the_edge": "the same", "proton's_over_deuteron's_in_r²SCAN": 1.5}, "400 °C": {"log10_of_D_in_cm²/s": {"r²SCAN": -8.8, "HSE06": -8.7, "DD-PBE0": -8.7, "HISS": -9.2, "HSE06, relaxed": -8.5}, "range_in_decades": 0.6, "log10_of_D_at_the_edge": "the same", "proton's_over_deuteron's_in_r²SCAN": 1.4}}, "Arrhenius_fit_of_D": {"activation_energy_eV": {"r²SCAN": 0.97, "HSE06": 1.0, "DD-PBE0": 1.0, "HISS": 1.1, "HSE06, relaxed": 0.97}, "log10_of_D0_in_cm²/s": {"r²SCAN": -1.6, "HSE06": -1.2, "DD-PBE0": -1.2, "HISS": -0.9, "HSE06, relaxed": -1.2}}, "notes": ["The defect was undone at 71 minima of charge +1, and the film gained under 0.05 eV at each.", "At 1 of the converged sites and tops the run in relaxed HSE06 failed or moved away, so the HSE06 single point stands in, plus the others' mean change on relaxing."], "run_times": ["rough r²SCAN relaxations of a search, in our DFT code, 77 runs (156 atoms): 28 to 411 s each on 4 vCPUs (AMD EPYC, Intel Xeon).", "rough r²SCAN searches for saddles, from guesses or nudged elastic bands, with their descents, in our DFT code, 405 runs (157 atoms): 101 to 2,792 s each on 4 vCPUs (AMD EPYC, Intel Xeon).", "r²SCAN relaxation and single point, in our DFT code, 7 runs (157 atoms): 245 to 504 s each on 8 vCPUs (AMD EPYC, Intel Xeon).", "single points in HSE06, DD-PBE0, HISS, with the search for lower states, in our DFT code, 26 runs (157 atoms): 41 to 81 s each on one H100.", "HSE06 relaxation and single point, in our DFT code, 7 runs (157 atoms): 24 to 33 s each on one H100.", "the whole cell's rough r²SCAN force constants, by finite differences, in our DFT code, 26 runs (157 atoms): 115 to 159 s each on one H100.", "r²SCAN saddle search and single point, in our DFT code, 19 runs (157 atoms): 240 to 999 s each on 8 vCPUs (AMD EPYC, Intel Xeon).", "HSE06 saddle search and single point, in our DFT code, 19 runs (157 atoms): 31 to 80 s each on one H100.", "the molecule H₂ in each method, in our DFT code (2 atoms): 312 s on 8 vCPUs (Intel Xeon)."]}